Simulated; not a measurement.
{"step": "Ni(CH2CHCH2)* → Ni* + CH2CHCH2*", "face": "NiSi(010)", "about": "Part of a network of reactions for the thermal atomic layer deposition of NiSi on itself. The slab was cut from the crystal at rev-vdW-DF2's lattice (a = 5.156, b = 3.364, c = 5.600 Å), and is 6.7 Å thick, with its lowest 40% of atoms held and Ni and Si outermost. In rev-vdW-DF2 its surface energy is 16% above that of the lowest face that was tried, (111), at chemical potentials midway between those of the film's equilibria with its two neighbouring solids. In rev-vdW-DF2's tests of this slab with Cl, CO and an adatom, a finer k-mesh than the energies' moved an energy of adsorption by up to 0.01 eV (0.9%), a wider cell (where the site was the same) by 0.05 eV (3.9%), and more held layers by 0.03 eV (2.3%), where the percentages are of those energies' mean size. Large adsorbates in the wide cell also shift the top atoms sideways, by up to 0.5 Å, which those tests don't cover. ", "method": "Plane-wave PAW DFT in our DFT code. rev-vdW-DF2 made the structures and vibrations, from starts that learned potentials proposed, and r²SCAN+rVV10, optB88-vdW and RPBE are single points on those structures. optB88-vdW is close kin to rev-vdW-DF2, so their agreement shows little, and RPBE has no dispersion, so it binds large fragments too weakly. A star marks what is adsorbed. Each fragment is alone in its cell on a clean face, where a film that grows is crowded and rough. Energies are electronic, with no zero-point energy unless they say so. The slab is Ni40Si40, with its lowest 32 atoms held, in a cell of 1.16 nm² by 25 Å, with a dipole correction. Its k-mesh is 2×2 shifted for structures and 3×3 shifted for energies, which are extrapolated from a Gaussian smearing of 0.2 eV. Each energy had a search for lower electronic states. rev-vdW-DF2's also tested for a magnet, and the other methods have spin only where it found one. Wavenumbers are with the slab held still, so by the reduced mass the stretch of a bond to one of its atoms is too low, by up to about half where that atom is much the lighter. Reactants and products are each at their lowest found, and apart, from runs that aren't among those timed here. Atoms count as bonded within 1.22 times the sum of their covalent radii plus 0.1 Å, and hollows of different stacking aren't told apart.", "search": "The learned potential PET-MAD began 32 scans, and refined the lowest, which it also tried at 24 other places. Another learned potential climbed from 32 copies of the lowest tops. DFT tried 2 of the lowest paths, and a lower one may exist. Moves between sites and conformers are taken to be faster than the step. One calculator jumped between all these structures, which is the likely cause of any warning on its trajectory's energy.", "known_errors": ["Against 15 barriers of small molecules on Ru, Rh, Ir and NiAl, derived from measurements (three are those of functionals that match molecular beams, one of them RPBE), the mean absolute error was 0.41 eV (46% of the mean size) in rev-vdW-DF2, 0.50 (55%) in r²SCAN+rVV10, 0.35 (39%) in optB88-vdW and 0.16 (18%) in RPBE. On average rev-vdW-DF2 put the 7 from the gas 0.56 eV (77%) too low, the 5 splittings on the surface 0.29 eV (31%) too low and the 3 recombinations 0.28 eV (22%) too high. In rev-vdW-DF2, 29 differences between them of over 0.2 eV (0.87 on average) were 58% off, and 86% had the right sign. So rev-vdW-DF2 missed our pass mark (0.2 eV and 25%, with differences under 50% off and 85% right in sign). RPBE met it. Trends between faces are barely tested. No measured case had a halogen, a precursor or a large ligand, or was on Mo or a silicide.", "In all 26 whole reactions that were checked against tabulated enthalpies (of metal halides, carbonyls and RuO₄), all four methods put the way from the gaseous precursor to the film too far uphill, by a mean 1.6 to 1.9 eV a molecule (47% to 57% of the mean size). Their spread doesn't show this error, and how it's shared among the steps is unknown.", "A random 162 steps were searched again on PET-MAD alone, about three times as hard and from another seed. In rev-vdW-DF2 its top was over 0.1 eV lower (about 14% of a typical barrier) in 24, and that much higher in 11. Only 10 of the lower ones were converged saddles that lead to the products, and those were at most 0.5 eV lower.", "As a test of the program alone, VASP made r²SCAN+rVV10 single points on the same structures for 1099 steps of smaller fragments without spin. Its barriers differed from our DFT code's by a mean 0.004 eV (0.6% of their mean size), and by at most 0.03."], "outcome": "On the lowest proposed path DFT couldn't converge this step's saddle, so the barrier is only an estimate, which may be too high or too low. The top is no stationary point: DFT relaxed it with its reacting coordinates held where PET-MAD's path was highest, and with springs on any other bond within the adsorbate that was about to part. ", "reaction_energy_eV": {"rev-vdW-DF2": -0.03, "r²SCAN+rVV10": -0.14, "optB88-vdW": 0.0, "RPBE": 0.07, "range": "0.21 eV, of values near zero (0.14 eV without RPBE)", "signs": "differ, but only by RPBE's"}, "in_rev-vdW-DF2": {"apart": {"Ni(CH2CHCH2)*": "Ni to 3 Ni and 3 Si; C to 1 Si", "Ni*": "Ni to 4 Ni and 3 Si", "CH2CHCH2*": "C to 1 Si (×3)"}, "at_the_top": {"bonds_to_the_slab_Å": {"Ni1–Si(s)": [2.17, 2.18, 2.33], "Ni1–Ni(s)": [2.39, 2.57, 2.57, 2.6], "C7–Si(s)": [1.96]}, "own_bonds_Å": {"C2–H3": 1.09, "C2–H4": 1.09, "C2–C5": 1.35, "C5–H6": 1.1, "C5–C7": 1.48, "C7–H8": 1.1, "C7–H9": 1.1}, "bader_charge_e": -0.92, "bader_charges_e": {"Ni1": -0.37, "C2": -0.08, "H3": 0.04, "H4": 0.03, "C5": -0.04, "H6": 0.02, "C7": -0.59, "H8": 0.03, "H9": 0.02}, "work_function_eV": {"clean": 5.01, "with_it": 4.63}, "d_band_centre_of_the_bonded_atoms_when_clean_eV": -2.02, "largest_move_of_a_slab_atom_Å": 0.23, "wavenumbers_cm-1": "26i 67 131 138 175 225 242 245 369 467 670 731 885 923 963 999 1074 1174 1272 1376 1410 1578 2939 2988 3004 3039 3133", "structure_Å": "Ni1 0.00 0.00 0.43; C2 -1.95 -1.71 2.85; H3 -2.18 -0.72 3.26; H4 -2.79 -2.38 2.69; C5 -0.68 -2.09 2.60; H6 0.13 -1.38 2.81; C7 -0.28 -3.39 2.02; H8 0.61 -3.80 2.52; H9 -1.09 -4.13 2.08; Si(s) 1.04 0.08 -1.66; Ni(s) -0.53 -1.61 -1.50; Ni(s) -1.17 1.02 -1.63; Si(s) 0.13 2.14 0.11; Si(s) -2.05 -0.63 0.04; Ni(s) 1.81 -1.47 -0.09; Ni(s) 2.31 1.07 -0.09; Si(s) 0.30 -3.16 0.16"}}, "run_times": ["a search for a fragment's poses with the learned potential PET-MAD (89 atoms): 972 s on 16 vCPUs (Intel Xeon).", "a search for a step's saddles with the learned potential PET-MAD (89 atoms): 1,787 s on 16 vCPUs (Intel Xeon).", "rev-vdW-DF2 search for a saddle and its ends in our DFT code, with the learned potential PET-MAD choosing the steps, 2 runs (89 atoms): 656 to 1,562 s each on 16 vCPUs (AMD EPYC, Intel Xeon).", "rev-vdW-DF2 relaxation of a slab in our DFT code (80 atoms): 40 s on 16 vCPUs (Intel Xeon).", "rev-vdW-DF2 single point on a slab in our DFT code, with a search for lower electronic states, 3 runs (80 to 89 atoms): 38 to 545 s each on 16 vCPUs (Intel Xeon).", "r²SCAN+rVV10 single point on a slab in our DFT code, with a search for lower electronic states, 2 runs (80 to 89 atoms): 195 to 477 s each on 16 vCPUs (AMD EPYC, Intel Xeon).", "optB88-vdW single point on a slab in our DFT code, with a search for lower electronic states, 2 runs (80 to 89 atoms): 35 to 179 s each on 16 vCPUs (AMD EPYC, Intel Xeon).", "RPBE single point on a slab in our DFT code, with a search for lower electronic states, 2 runs (80 to 89 atoms): 28 to 37 s each on 16 vCPUs (AMD EPYC).", "searches for saddles and their ends with a learned potential, and not DFT (89 atoms): 48 s on one shared H100.", "rev-vdW-DF2 force constants of an adsorbate by finite differences in our DFT code, 2 runs (89 atoms): 388 to 697 s each on 16 vCPUs (AMD EPYC, Intel Xeon)."]}